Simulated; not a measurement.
{"formula": "Ba3YIrO6", "space_group": "R-3c", "property": "Seebeck coefficient against doping and temperature", "of": {"carriers": "holes"}, "method": {"name": "Boltzmann equation at a constant relaxation time, on r²SCAN's bands with spin–orbit coupling", "program": "The DFT code and BoltzTraP2 26.3.1", "known_error": "In our only tests with gaps over 1 eV in r²SCAN, on three oxides and TiCoSb, whose gaps reach 2.2 eV, it fell short of all 14 measured coefficients, typically by a third."}, "notes": ["BoltzTraP2 interpolated the bands from 169 k-points that symmetry leaves distinct, and misses further points near the edges by about 1 meV.", "Each mass is that of one parabolic band with as many holes and the same conductivity or Seebeck coefficient.", "The values without an axis are for grains of all orientations side by side.", "While one sign of carrier conducts, the coefficient depends on how the relaxation time changes with energy, and not on its length. The second set of values has scattering in proportion to the density of states, which in doped crystals missed measurements by more, nearly always falling short, and sometimes had the wrong sign.", "The highest power factor is sought among the dopings of 10¹⁷ to 10²¹ per cm³ that give the coefficient the carriers' own sign, and leave the Fermi level within 0.5 eV of the gap.", "Doping only moves the Fermi level in the static crystal's bands, which is crude at 10²¹ per cm³. Phonon drag and polarons are left out, and whether the crystal can be so doped or so heated isn't calculated.", "The remaining notes are on the crystal's structure and ground state.", "In our tests on compounds of Rh, Ir, Pd, Pt or Au with oxygen or a halogen, the gap in r²SCAN was typically 30 to 50% narrower than HSE06's, which may itself be too wide.", "With spin–orbit coupling a gap in r²SCAN is usually too narrow, so it needn't be nearer the real one than the gap without."], "caution": "Some of these results are doubtful; see the notes after them.", "structure": {"cell": {"a": 10.286, "c": 11.64}, "sites": [["Ba", "18e", 0.3675, 0, 0.25], ["Y", "6a", 0, 0, 0.25], ["Ir", "6b", 0, 0, 0], ["O", "36f", 0.0184, 0.1684, 0.3857]], "relaxed_in": "r²SCAN", "starting_structure": "a guess, made by putting other elements into another crystal's structure, and relaxing or resizing it with learned potentials"}, "values": {"net_doping_per_cm3": [1e+18, 1e+19, 1e+20, 1e+21], "seebeck_coefficient_microvolt_per_K": {"300 K": [761, 562, 363, 160], "600 K": [785, 587, 388, 184], "900 K": [796, 598, 399, 195]}, "seebeck_coefficient_with_scattering_by_density_of_states_microvolt_per_K": {"300 K": [751, 553, 354, 151], "600 K": [782, 584, 385, 181], "900 K": [796, 598, 400, 196]}, "seebeck_coefficient_by_axis_microvolt_per_K": {"a": {"300 K": [758, 560, 361, 157], "600 K": [784, 586, 387, 183], "900 K": [794, 596, 397, 193]}, "c": {"300 K": [766, 567, 368, 165], "600 K": [787, 589, 390, 185], "900 K": [799, 601, 402, 198]}}, "conductivity_over_relaxation_time_1e18_per_ohm_m_s": {"300 K": [0.0025, 0.025, 0.25, 2.3], "600 K": [0.0016, 0.016, 0.16, 1.4], "900 K": [0.0011, 0.011, 0.11, 0.99]}, "conductivity_over_relaxation_time_by_axis_1e18_per_ohm_m_s": {"a": {"300 K": [0.0025, 0.025, 0.25, 2.2], "600 K": [0.0015, 0.015, 0.15, 1.4], "900 K": [0.0011, 0.011, 0.11, 0.97]}, "c": {"300 K": [0.0025, 0.025, 0.25, 2.3], "600 K": [0.0016, 0.016, 0.16, 1.5], "900 K": [0.0012, 0.012, 0.11, 1.0]}}, "fermi_level_below_the_valence_band_top_eV": {"300 K": [-0.19, -0.13, -0.07, 0.0], "600 K": [-0.41, -0.29, -0.17, -0.05], "900 K": [-0.65, -0.47, -0.29, -0.1]}, "conductivity_mass_in_electron_masses": {"300 K": [11, 11, 11, 12], "600 K": [18, 18, 18, 20], "900 K": [26, 26, 26, 28]}, "seebeck_mass_in_electron_masses": {"300 K": [7.9, 7.9, 7.8, 6.7], "600 K": [4.8, 4.8, 4.7, 4.2], "900 K": [3.5, 3.5, 3.4, 3.1]}, "highest_power_factor_over_relaxation_time_1e10_W_per_m_K2_s": {"300 K": 6.1, "600 K": 4.8, "900 K": 3.8}, "doping_at_that_power_factor_per_cm3": {"300 K": 7e+20, "600 K": 8e+20, "900 K": 9e+20}, "seebeck_coefficient_at_that_power_factor_microvolt_per_K": {"300 K": 191, "600 K": 205, "900 K": 205}, "gap_of_these_bands_eV": 2.19}, "ground_state": {"method": "r²SCAN", "program": "dft", "energy_above_hull_meV_per_atom": 0, "magnetic_order": "none"}, "notes_on_the_results": {"notes": ["The holes are so heavy that they may hop rather than move in bands, which the calculation assumes.", "The bands have a gap of 2.19 eV, against a gap of 2.42 eV without spin–orbit coupling.", "Within 0.3 eV of their top, the valence bands have maxima at the zone-boundary point k = (0, 1, 0.5) (one valley) and at the zone-boundary point k = (0, 1, 0.5) (one valley, 0.02 eV lower). Here k is in the reciprocal axes of the conventional cell. Valleys with a barrier of under 15 meV between them count as one."]}, "run_times": {"this_property": ["r²SCAN+SOC single point with band energies, 3 runs (22 atoms, 32 k-points): from 20 s (bands at 19 k-points) to 73 s (bands at 110 k-points) on 16 vCPUs (AMD EPYC), summing to 2.5 min.", "BoltzTraP2, band interpolation and Boltzmann transport (22 atoms, 14 bands, 169 irreducible k-points): 5 s on 4 vCPUs (AMD EPYC).", "BoltzTraP2, band interpolation and search for valleys (22 atoms, 14 bands, 169 irreducible k-points): 2 s on 4 vCPUs (AMD EPYC).", "Together these used 40 vCPU-minutes."]}}